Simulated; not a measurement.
{"formula": "C10H14MnN8O2", "space_group": "P-1", "property": "lattice thermal conductivity", "of": {"temperature_K": 300}, "method": {"name": "the phonons' Boltzmann equation with three-phonon, four-phonon and isotope scattering but none by spins, and wave-like tunnelling between branches, on forces from r²SCAN+rVV10", "program": "The DFT code, phono3py 4.13 and FourPhonon 1.3, with our own scripts for the force constants", "known_error": "In our tests near 300 K, some in PBEsol, crystals that were too anharmonic for this method or had imaginary modes came out at 0.3 to 4 times the measured value."}, "notes": ["The forces are those of the antiferromagnetic state that was calculated, at 0 K. Heat that the spins carry is left out, and so is their scattering of phonons. That scattering would lower the lattice's part, above all where the spins are disordered. In our test at 300 K, MnF₂, MnO and MnTe, and NiO and Fe₂O₃ with a U, came out at 0.7 to 1.4 times their measured conductivities, but Cr₂O₃ at 3.4 times.", "An element's sites are numbered in the order in which the structure lists them.", "Wavevectors q are in the reciprocal axes of the conventional cell.", "The remaining notes are on the crystal's structure and ground state.", "Without a U, the gap in r²SCAN+rVV10 of a compound with moments on an open d shell can be several times too narrow.", "r²SCAN+rVV10 can choose the wrong magnetic order, or give one to a crystal that really has none."], "caution": "Some of these results are doubtful; see the notes after them.", "values": {"conductivity_W_per_m_K": null}, "structure": {"cell": {"a": 6.258, "b": 7.392, "c": 8.09, "alpha": 99.92, "beta": 104.8, "gamma": 103.12}, "sites": [["Mn", "1a", 0, 0, 0], ["C", "2i", 0.1485, 0.8062, 0.535], ["C", "2i", 0.2075, 0.634, 0.9068], ["C", "2i", 0.2476, 0.3314, 0.871], ["C", "2i", 0.423, 0.6853, 0.4059], ["C", "2i", 0.453, 0.1246, 0.2914], ["O", "2i", 0.2485, 0.1277, 0.2636], ["N", "2i", 0.1607, 0.771, 0.964], ["N", "2i", 0.2365, 0.1774, 0.8934], ["N", "2i", 0.2684, 0.4946, 0.8317], ["N", "2i", 0.3816, 0.7931, 0.5564], ["H", "2i", 0.0295, 0.6635, 0.5077], ["H", "2i", 0.0955, 0.8698, 0.4245], ["H", "2i", 0.1421, 0.8947, 0.6546], ["H", "2i", 0.3233, 0.5347, 0.3735], ["H", "2i", 0.3945, 0.3044, 0.5627], ["H", "2i", 0.3696, 0.7431, 0.2914], ["H", "2i", 0.5103, 0.0497, 0.1891]], "relaxed_in": "r²SCAN+rVV10", "starting_structure": "a measured one from the Crystallography Open Database"}, "ground_state": {"method": "r²SCAN+rVV10", "program": "dft", "energy_above_hull_meV_per_atom": 222, "magnetic_order": "antiferromagnetic"}, "notes_on_the_results": {"notes": ["The conductivity isn't settled, since the calculation gives its phonons a mean width of 71.9% of their frequencies, counting none as over 100%, which is too wide for the method, whose limit is 8%. That width may be the method's error, since the crystal has stiff bonds, with phonons up to 3157 cm⁻¹, and where such bonds swing, as in a molecular ion, this method can overstate four-phonon scattering. Without four-phonon scattering, whose calculated rates are unsure once they are so high, the mean width would be 6.0%. The fitted force constants give no imaginary phonon.", "The mesh of phonons is too coarse for it. Much of the heat would pass by tunnelling between modes, which this method overestimates in a crystal of weakly bound layers, chains or molecules. The solution itself came to 3.36 W/(m K), as a mean over directions. That and the figures below may be far off, and count as no values. In our tests, crystals that were too anharmonic mostly came out at 0.4 to 0.9 times their measured conductivities, but CuI at 4 times. The force constants were fitted to the forces in 70 randomly displaced supercells, with Born charges found by perturbation theory with PBEsol+U, on the crystal as relaxed in that, with a U of 3.9 eV on Mn.", "By direction, the solution came to 3.02 W/(m K) along a, 4.15 along b and 2.87 along c, and its principal values are 2.82, 3.09 and 4.18. The lowest lies 19° from c. The lowest isn't settled, since much of it is tunnelling between modes, which this method overestimates across weakly bound layers or chains. The middle principal value, 3.09, may be too high, since 98% of it is tunnelling between modes, which this method overestimates across weakly bound chains or molecules.", "The heat capacity is 1.88 MJ/(m³ K). In displacements as large as classical thermal motion's, the cubic forces are 16% of the harmonic ones. The strongest bonds set that figure, which says little of a loosely held atom. Over all the modes, most of which carry little heat, the phonons' widths are on average 71.9% of their frequencies, and would be 6.0% without four-phonon scattering. Four-phonon collisions make 80% of the scattering of those that carry the heat.", "Half of the heat is carried by phonons below 33 cm⁻¹, and nine tenths below 106, in a spectrum that reaches 3157 and whose widest gap runs from 2302 to 3013. Half is carried by free paths of over 1.1 nm, in modes that hold 0.45% of the heat capacity. Half is carried by phonons that are faster than 2.2 km/s, and half by those that live longer than 0.53 ps. These medians follow whichever modes still carry the heat, so more scattering can raise them.", "By frequency, in steps of 25 cm⁻¹ from zero, the shares of the heat are 34, 42, 10, 3, 2, 1, 1, 1, 0 and 2%, with 4% above 250. By branch, counted from the lowest at each wavevector, the first 6 carry 22, 41, 18, 3, 1 and 1%, and the other 99 together 14%.", "These are the 8 modes with the largest shares of the heat on this mesh of 125 wavevectors, each with its number of equivalent wavevectors, its frequency, speed and lifetime, and their joint share: branch 2 at q = (0, 1/5, −1/5), ×2, 25 cm⁻¹, 2.2 km/s, 2.5 ps, 8.7%; branch 2 at q = (0, 1/5, 0), ×2, 21 cm⁻¹, 3.2 km/s, 0.90 ps, 6.7%; branch 2 at q = (0, 0, 1/5), ×2, 24 cm⁻¹, 2.7 km/s, 1.3 ps, 6.0%; branch 1 at q = (0, 1/5, −1/5), ×2, 19 cm⁻¹, 2.5 km/s, 1.3 ps, 5.6%; branch 3 at q = (0, 0, 1/5), ×2, 34 cm⁻¹, 3.5 km/s, 0.66 ps, 5.3%; branch 2 at q = (1/5, 0, 0), ×2, 29 cm⁻¹, 2.7 km/s, 0.71 ps, 4.4%; branch 3 at q = (0, 1/5, −1/5), ×2, 42 cm⁻¹, 3.6 km/s, 0.32 ps, 2.9%; branch 3 at q = (0, 1/5, 0), ×2, 41 cm⁻¹, 4.1 km/s, 0.24 ps, 2.9%. The modes nearest Γ also stand for the longer waves that the mesh misses, so their shares, and those of the lowest frequencies, depend on the mesh. The four-phonon rates are sampled at random, so the lifetime and share of a mode that is scattered mostly that way can be far off.", "It would be 12% higher without four-phonon scattering, the same with one isotope of each element, and the same by relaxation times. Tunnelling between modes gives 99% of it, or 3.3 W/(m K), which is left out of the shares of the heat above. In grains of 100 nm, whose walls scatter every phonon, it is 3.36 W/(m K), or 100% as much. That includes 3.3 W/(m K) of tunnelling, which was calculated again with the walls' scattering added to the modes' widths. Of the heat in those grains, tunnelling aside, half is carried below 33 cm⁻¹ and nine tenths below 108, and the lowest three branches carry 80%. Tunnelling isn't calculated again for the mean values without four-phonon scattering and with one isotope of each element, but is held at 3.3 W/(m K).", "By the fitted force constants, the lowest optical mode at Γ is 61 cm⁻¹, with 38% of its kinetic energy on C (13% on C5), 30% on N (14% on N1 and 11% on N4) and 24% on O; and the lowest mode of the waves that double the cell, at q = (0, 0, 1/2), is 28 cm⁻¹, moving the atoms mostly along b, with 36% of its kinetic energy on N (13% on N3 and 11% on N2), 27% on C, 23% on Mn and 10% on O. Under 40 cm⁻¹ the fit can be off by tens of cm⁻¹, and can hide a weak instability. A mode can be low because its atoms are heavy, so these shares needn't show which atom is held most loosely.", "At 300 K its phonons are strongly damped. Heat then also shifts their frequencies, which is left out, and can change the value by a third or more. The widths and the four-phonon share may be too high, and the conductivity too low, since the crystal has stiff bonds, with phonons up to 3157 cm⁻¹, and where such bonds swing, as in a molecular ion, this method can overstate four-phonon scattering. Hydrogen's zero-point motion is large, and its effect on the force constants is left out. In our test, r²SCAN gave LiH 1.5 times its measured conductivity, and NaH 3 times a pressed pellet's.", "In its harmonic spectrum, by frozen waves, a mode at Γ or on the zone's boundary is too soft, beside the calculation's noise, to be sure of its frequency or that it's real.", "The remaining notes are on the crystal's structure and ground state.", "Its volume ends 7% smaller than in the measured structure from which it began. The calculation leaves out thermal and zero-point expansion."]}, "run_times": {"this_property": ["Drawing of randomly displaced supercells: 16 s on 4 vCPUs (AMD EPYC).", "r²SCAN+rVV10 single point, 74 runs (spin-polarised): from 15 s (210 atoms, 1 k-point) to 80 s (350 atoms, 4 k-points) on 16 vCPUs (AMD EPYC), summing to 45 min.", "PBEsol+U single point (70 atoms, 16 k-points, spin-polarised): 18 s on 16 vCPUs (AMD EPYC).", "PBEsol+U relaxation, 3 runs (70 atoms, spin-polarised): from 11 s (12 k-points, 2 steps) to 89 s (16 k-points, 19 steps) on 16 vCPUs (AMD EPYC), summing to 2.6 min.", "PBEsol+U single point with band energies, 2 runs (70 atoms, 60 k-points, spin-polarised): 95 s (bands at 59 k-points) and 1.8 min (bands at 96 k-points) on 16 vCPUs (AMD EPYC).", "PBEsol+U DFPT permittivity and Born charges with their ground state (70 atoms, 12 k-points, further k-points of its own for the field's response, spin-polarised): 1.7 min on 16 vCPUs (AMD EPYC).", "phono3py and FourPhonon, phonon Boltzmann transport with three-phonon scattering and randomly sampled four-phonon processes, after a fit of force constants to given forces (35 atoms, 125 three-phonon q-points): 36 min on 32 vCPUs (AMD EPYC).", "Together these used 33 vCPU-hours."]}}